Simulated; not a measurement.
{"material": "AlN with La on 16.7% of the cation sites, with the dopants in quasi-random arrangement 2, stress-free", "wanted": "its permittivity, stiffness and piezoelectric constants", "series": ["AlN with 8 La on cation sites, in a cell of 48 formula units, stress-free: the dopants' arrangement changes", "AlN with 8 X on cation sites, in a cell of 48 formula units, with the dopants in quasi-random arrangement 2, stress-free: the element X changes", "AlN with n La on cation sites, in a cell of 48 formula units, with the dopants in quasi-random arrangement 2, stress-free: the number n changes"], "method": "Plane-wave PAW DFT in our DFT code, at 0 K, in a neutral periodic cell of 48 formula units, Al40La8N48, with a smooth cutoff centred at 570 eV (510 in HSE06). Structures were searched with the learned potential PET-MAD, and relaxed on the forces of r²SCAN+rVV10. The cations are in one fixed quasi-random arrangement. The cell's a and c are relaxed, and it keeps its hexagonal shape. Values in r²SCAN, PBEsol, LDA and HSE06 are each relaxed again in that functional, on its own lattice. Gaps are between the last filled and the first empty level on four k-points that include Γ, after a search for lower electronic states. Optical permittivities and Born charges are by perturbation theory, on k-points that our DFT code refines. The ions' harmonic response, the stiffness and the Berry phases are by finite differences on the k-point (¼, ¼, ¼), and in HSE06 on those four points.", "definitions": "Permittivities are relative and at fixed strain, stiffnesses are at fixed field, and piezoelectric constants are the proper ones. All are those of one domain, with no part from moving walls, hopping defects or a change of phase. Axis 3 is c, from a cation to the anion that it bonds along c, and the tensors are averaged about it. d33f = e33/C33 and e31f = e31 − e33·C13/C33 are a clamped film's, kt² = e33²/(e33² + ε₀·ε33·C33), and the sound speed is the longitudinal one at open circuit. The effective polar frequency is that at which one vibration with all the Born charges' strength would give the ions' part of the permittivity. The shifts are means along axis 3, for a field or a strain along it, and linearity is tested only there. Coordinations are Hoppe's effective ones.", "known_errors": ["Mean errors of r²SCAN+rVV10 against measurements at room temperature, with marks that were set beforehand: undoped wurtzites' stiffness, 5% on 15 values (mark 10%); undoped wurtzites' piezoelectric constants, 17% on 6 values (mark 20%); undoped wurtzites' static permittivity, 8% on 5 values (mark 15%); AlScN's stiffness, 5% on 14 values (mark 10%) and 8% on 6 changes with doping (mark 50%); AlScN's piezoelectric constants e, 10% on 11 values (mark 20%) and 22% on 2 changes with doping (mark 50%); AlScN's piezoelectric constants d, 13% on 7 values (mark 30%); d33 in wurtzite alloys other than AlScN, 57% on 4 values (mark 30%), which misses; their gain in d33, 37% on 6 changes with doping (mark 50%); AlN alloys' coupling, 36% on 7 values (mark 30%) and 65% on 2 changes with doping (mark 50%), which misses; AlN alloys' sound speed, 6% on 5 values (mark 7%) and 20% on 3 changes with doping (mark 50%); AlN alloys' static permittivity, 19% on 8 values (mark 20%); wurtzites' optical permittivity, 12% on 11 values (mark 10%) and 37% on 5 changes with doping (mark 50%), which misses.", "For AlN and its alloys alone, the sizes were off by these amounts: static permittivity −35 to +15% (9 values); constants e −13 to +24% (14 values); constants d −22 to +28% (9 values); coupling −4 to +94% (7 values); stiffness −16 to +14% (19 values); optical permittivity −6 to −3% (3 values).", "Most alloys' measured values are films' or resonators', and laboratories differ by up to about half, so that error may not all be the method's. Strained films, GaN's piezoelectric constants and hosts other than AlN, GaN and ZnO weren't checked against measurements.", "Against denser k-meshes, in three alloys, the semilocal permittivities, stiffnesses and e33 moved by 0.2% at most, and the shears' e by under 2%.", "In 8 polar cells VASP, along our DFT code's patterns of shifts, differed on average by 12.6% in the ions' part of ε33, 1.2% in e33 and 0.3% in C33.", "In 12 nitride alloys, the standard deviation between two or three quasi-random arrangements was 0 to 8% in e33, 1 to 12% in d33f and 0 to 5% in ε33."], "phases": {"wurtzite": {"static_permittivity_33": {"r²SCAN+rVV10": 12.7, "r²SCAN": 12.76, "PBEsol": 13.59, "LDA": 13.33, "HSE06": 12.42}, "static_permittivity_11": {"r²SCAN+rVV10": 11.37, "r²SCAN": 11.39, "PBEsol": 12.03, "LDA": 11.84, "HSE06": 11.05}, "optical_permittivity_33": {"r²SCAN+rVV10": 5.19, "r²SCAN": 5.16, "PBEsol": 5.71, "LDA": 5.63, "HSE06": 4.96}, "optical_permittivity_11": {"r²SCAN+rVV10": 5.16, "r²SCAN": 5.13, "PBEsol": 5.67, "LDA": 5.6, "HSE06": 4.93}, "e33_C_per_m2": {"r²SCAN+rVV10": 1.24, "r²SCAN": 1.2, "PBEsol": 1.37, "LDA": 1.42, "HSE06": 1.26}, "e31_C_per_m2": {"r²SCAN+rVV10": -0.52, "r²SCAN": -0.5, "PBEsol": -0.58, "LDA": -0.6, "HSE06": -0.53}, "e15_C_per_m2": {"r²SCAN+rVV10": -0.55, "r²SCAN": -0.52, "PBEsol": -0.57, "LDA": -0.6, "HSE06": -0.52}, "d33_pm_per_V": {"r²SCAN+rVV10": 5.8, "r²SCAN": 5.6, "PBEsol": 7.2, "LDA": 7.1, "HSE06": 6.0}, "d31_pm_per_V": {"r²SCAN+rVV10": -2.8, "r²SCAN": -2.7, "PBEsol": -3.4, "LDA": -3.4, "HSE06": -2.9}, "d15_pm_per_V": {"r²SCAN+rVV10": -7.3, "r²SCAN": -6.8, "PBEsol": -8.2, "LDA": -8.5, "HSE06": -6.7}, "d33f_pm_per_V": {"r²SCAN+rVV10": 3.98, "r²SCAN": 3.86, "PBEsol": 4.76, "LDA": 4.69, "HSE06": 4.07}, "e31f_C_per_m2": {"r²SCAN+rVV10": -0.94, "r²SCAN": -0.89, "PBEsol": -1.07, "LDA": -1.11, "HSE06": -0.95}, "thickness_coupling_kt2_percent": {"r²SCAN+rVV10": 4.2, "r²SCAN": 3.9, "PBEsol": 5.1, "LDA": 5.3, "HSE06": 4.5}, "C33_GPa": {"r²SCAN+rVV10": 312, "r²SCAN": 310, "PBEsol": 288, "LDA": 302, "HSE06": 309}, "C11_GPa": {"r²SCAN+rVV10": 280, "r²SCAN": 279, "PBEsol": 262, "LDA": 273, "HSE06": 281}, "C12_GPa": {"r²SCAN+rVV10": 127, "r²SCAN": 124, "PBEsol": 123, "LDA": 130, "HSE06": 125}, "C13_GPa": {"r²SCAN+rVV10": 104, "r²SCAN": 102, "PBEsol": 103, "LDA": 108, "HSE06": 105}, "C44_GPa": {"r²SCAN+rVV10": 75, "r²SCAN": 76, "PBEsol": 69, "LDA": 71, "HSE06": 78}, "sound_speed_along_c_km_per_s": {"r²SCAN+rVV10": 8.83, "r²SCAN": 8.81, "PBEsol": 8.53, "LDA": 8.65, "HSE06": 8.81}, "gap_eV": {"r²SCAN+rVV10": 2.77, "r²SCAN": 2.8, "PBEsol": 2.26, "LDA": 2.34, "HSE06": 3.61}, "lattice_constants_A": {"r²SCAN+rVV10": [3.249, 5.192], "r²SCAN": [3.255, 5.2], "PBEsol": [3.254, 5.186], "LDA": [3.228, 5.148], "HSE06": [3.252, 5.183]}, "what_explains_them_in_r²SCAN+rVV10": {"c_over_a": 1.598, "mean_u": 0.3825, "least_and_most_buckling_of_a_column_A": [0.12, 0.78], "volume_per_cation_site_A3": 23.73, "density_g_per_cm3": 4.174, "by_element": {"Al": {"coordination": 3.9, "bond_A": 1.915, "bader_charge_e": 2.48, "born_charge_11_33_e": [2.61, 2.71], "shift_against_N_pm_per_MV_per_cm": 0.29, "shift_against_N_pm_per_percent_of_strain": 0.74}, "La": {"coordination": 4.1, "bond_A": 2.335, "bader_charge_e": 1.81, "born_charge_11_33_e": [3.87, 3.85], "shift_against_N_pm_per_MV_per_cm": 0.43, "shift_against_N_pm_per_percent_of_strain": 1.78}, "N": {"coordination": 3.5, "bond_A": 1.923, "bader_charge_e": -2.37, "born_charge_11_33_e": [-2.82, -2.9]}}, "largest_shear_stress_that_the_held_shape_leaves_GPa": 2.2, "effective_polar_frequency_11_33_per_cm": [519, 486], "ions'_part_of_the_permittivity_33": {"linear": 7.5, "between fields of ±1 MV/cm": 7.48}, "with_the_ions_clamped": {"e33_C_per_m2": -0.62, "C33_GPa": 401}, "ions'_part_of_e33_C_per_m2": {"linear": 1.86, "between strains of ±0.5%": 1.87}}}}, "changes": {"from": "AlN with La on 16.7% of the cation sites, stress-free", "the wurtzite phase's static permittivity along c": {"r²SCAN+rVV10": -0.41, "r²SCAN": -0.44, "PBEsol": -0.42, "LDA": -0.36, "HSE06": -0.48, "methods_agree_on_the_sign": "yes"}, "the wurtzite phase's e33, in C/m²": {"r²SCAN+rVV10": 0.07, "r²SCAN": 0.09, "PBEsol": 0.05, "LDA": 0.04, "HSE06": 0.07, "methods_agree_on_the_sign": "yes"}, "the wurtzite phase's d33 with its plane clamped, in pm/V": {"r²SCAN+rVV10": 0.2, "r²SCAN": 0.24, "PBEsol": 0.11, "LDA": 0.09, "HSE06": 0.19, "methods_agree_on_the_sign": "yes"}, "the wurtzite phase's thickness coupling kt², in %": {"r²SCAN+rVV10": 0.5, "r²SCAN": 0.6, "PBEsol": 0.4, "LDA": 0.3, "HSE06": 0.6, "methods_agree_on_the_sign": "yes"}, "the wurtzite phase's C33, in GPa": {"r²SCAN+rVV10": 2, "r²SCAN": 3, "PBEsol": 4, "LDA": 3, "HSE06": 3, "methods_agree_on_the_sign": "yes"}}, "r²SCAN+rVV10_structure_of_the_wurtzite_phase": {"cell_A": [[9.746, 0.0, 0.0], [0.0, 11.254, 0.0], [0.0, 0.0, 10.384]], "fractional_positions": {"Al": "0.9954 0.0041 0.9893; 0.1491 0.2537 0.9961; 0.0140 0.1724 0.2468; 0.1562 0.4212 0.2589; 0.9908 0.9997 0.5094; 0.1595 0.2596 0.4992; 0.0077 0.1718 0.7463; 0.1509 0.4135 0.7392; 0.9856 0.4922 0.9950; 0.1488 0.7548 0.9945; 0.0014 0.6547 0.2428; 0.1657 0.9183 0.2533; 0.9909 0.5013 0.4973; 0.1480 0.7477 0.4962; 0.0043 0.6640 0.7482; 0.1548 0.9135 0.7528; 0.3317 0.1698 0.2631; 0.4892 0.2625 0.5142; 0.3194 0.1773 0.7525; 0.4974 0.4347 0.7279; 0.3212 0.6776 0.2684; 0.5055 0.9100 0.2686; 0.3171 0.5090 0.5142; 0.5085 0.7407 0.4993; 0.3218 0.6789 0.7353; 0.5064 0.9064 0.7515; 0.6800 0.9949 0.0061; 0.8480 0.2443 0.0079; 0.6648 0.1566 0.2607; 0.8371 0.4150 0.2434; 0.6737 0.9854 0.5090; 0.8429 0.2527 0.4906; 0.8440 0.4190 0.7458; 0.6890 0.5031 0.9837; 0.8501 0.7388 0.9923; 0.6779 0.6586 0.2562; 0.6769 0.4999 0.5093; 0.8373 0.7453 0.5069; 0.6817 0.6599 0.7413; 0.8370 0.9045 0.7504", "La": "0.3246 0.9999 0.0010; 0.5157 0.2645 0.9949; 0.4951 0.4258 0.2684; 0.3262 0.9994 0.4998; 0.3064 0.5099 0.9847; 0.5174 0.7368 0.9987; 0.6779 0.1635 0.7403; 0.8552 0.9128 0.2482", "N": "0.0428 0.0227 0.1669; 0.1734 0.2609 0.1885; 0.0043 0.1629 0.4339; 0.1553 0.4225 0.4461; 0.9966 0.0053 0.6932; 0.1637 0.2504 0.6808; 0.9994 0.1644 0.9330; 0.1221 0.4013 0.9186; 0.9991 0.4924 0.1838; 0.1601 0.7567 0.1864; 0.9931 0.6607 0.4316; 0.1238 0.9026 0.4289; 0.9978 0.5063 0.6820; 0.1563 0.7565 0.6783; 0.0073 0.6538 0.9368; 0.1278 0.9045 0.9270; 0.3363 0.9962 0.2453; 0.5014 0.2269 0.2145; 0.3287 0.2037 0.4393; 0.4964 0.4317 0.4922; 0.3307 0.9991 0.7317; 0.4722 0.2655 0.6953; 0.3074 0.1938 0.9286; 0.5218 0.4577 0.9117; 0.2979 0.5227 0.2156; 0.5008 0.7411 0.2295; 0.3243 0.6740 0.4543; 0.5281 0.8992 0.4463; 0.3146 0.5089 0.6992; 0.5034 0.7400 0.6909; 0.3051 0.7033 0.9121; 0.5322 0.9279 0.9260; 0.6464 0.9991 0.1892; 0.8388 0.2463 0.1977; 0.6678 0.1630 0.4576; 0.8291 0.4158 0.4307; 0.6704 0.9667 0.6864; 0.8694 0.2678 0.6706; 0.7054 0.1499 0.9625; 0.8320 0.4024 0.9348; 0.6892 0.5054 0.1702; 0.8369 0.7206 0.1756; 0.6761 0.6584 0.4439; 0.8356 0.9107 0.4699; 0.6814 0.4980 0.6870; 0.8439 0.7438 0.6895; 0.7130 0.6532 0.9166; 0.8380 0.9068 0.9495"}}, "run_times": ["one phase's search with PET-MAD, and its r²SCAN+rVV10 relaxations in our DFT code, 2 runs (96 atoms): 226 to 273 s each on 8 vCPUs (Intel Xeon).", "r²SCAN+rVV10 relaxations and responses to fields and strains, for 1 phase, in our DFT code (96 atoms): 693 s on 16 vCPUs (AMD EPYC).", "the phases relaxed again in r²SCAN, in our DFT code, with steps from PET-MAD (96 atoms): 39 s on 8 vCPUs (AMD EPYC).", "r²SCAN relaxations and responses to fields and strains, for 1 phase, in our DFT code (96 atoms): 574 s on 16 vCPUs (Intel Xeon).", "the phases relaxed again in PBEsol, in our DFT code, with steps from PET-MAD (96 atoms): 41 s on 8 vCPUs (AMD EPYC).", "PBEsol relaxations and responses to fields and strains, for 1 phase, in our DFT code (96 atoms): 871 s on 16 vCPUs (AMD EPYC 9755).", "the phases relaxed again in LDA, in our DFT code, with steps from PET-MAD (96 atoms): 39 s on 8 vCPUs (AMD EPYC).", "LDA relaxations and responses to fields and strains, for 1 phase, in our DFT code (96 atoms): 398 s on 16 vCPUs (Intel Xeon 6975P-C).", "HSE06 relaxations and responses to fields and strains, for 1 phase, in our DFT code (96 atoms): 141 s on one H100."]}